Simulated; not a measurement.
{"formula": "Y2ZnIn", "space_group": "P4/mmm", "property": "Bader charges", "method": {"name": "r²SCAN, with Bader's analysis of the density", "program": "our DFT code", "known_error": "In our tests on over 100 crystals, our DFT code's and VASP's mean charges of an element differed by 0.01 e in the median, and by about 0.3 e at most, in perchlorates, where our DFT code's match a calculation with all the electrons."}, "notes": ["A Bader charge is not an oxidation state: in a salt it's usually smaller, and in an alloy it also counts how the atoms share the space.", "Our own script averages the atoms' charges, and gives any maximum of the density on a bond between two like atoms of a non-metal or metalloid to those atoms.", "Electrons between the atoms, as in an electride, count as an atom's unless the density has a maximum there."], "caution": "The crystal's structure or ground state is in some doubt; see the notes after the results.", "structure": {"cell": {"a": 3.637, "c": 7.407}, "sites": [["Y", "2g", 0, 0, 0.2322], ["Zn", "1c", 0.5, 0.5, 0], ["In", "1d", 0.5, 0.5, 0.5]], "relaxed_in": "r²SCAN", "starting_structure": "a calculated one from the Open Quantum Materials Database"}, "values": {"mean_charges_e": {"Y": 1.44, "Zn": -1.45, "In": -1.43}, "mean_basin_volumes_Å3": {"Y": 18.1, "Zn": 27.7, "In": 34.2}}, "ground_state": {"method": "r²SCAN", "program": "our DFT code", "energy_above_hull_meV_per_atom": 25, "magnetic_order": "none"}, "notes_on_the_results": {"notes": ["The remaining notes are on the crystal's structure and ground state.", "Learned potentials relaxed some other structures of this formula and put them higher, and DFT didn't calculate them, so one may still be lower."]}, "run_times": {"this_property": ["Our DFT code, r²SCAN single point with Bader charges (4 atoms, 2,028 k-points): 18 s on 4 vCPUs (AMD EPYC)."]}}